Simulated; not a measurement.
{"formula": "CoSi(BO3)2", "space_group": "R-3", "property": "orbital make-up of the electronic states", "method": {"name": "r²SCAN+U (U = 2.3 eV on Co), with Löwdin's projections of the states", "program": "our DFT code", "known_error": "In our tests on eleven compounds of Cr to Ni, VASP's U, which acts on other orbitals than our DFT code's, gave the d states 1 to 9 points more of the valence edge, in one made the lowest empty state another band's, and moved the d states' centre up by up to 0.4 eV and the anion's p down by up to 0.6 in the five where those were compared, while another choice of orbitals often changes a share by 10 to 60% of itself."}, "notes": ["Our DFT code projects the states on free atoms' orbitals, made orthogonal by Löwdin's method, and our own script averages over energy, so counts and shares are approximate.", "A shell's centre is the mean energy of the middle 80% of its filled states, over all its element's atoms, and its marks are the means around their 10% and 90% points. Its count includes its share of the bonds, so a formally empty shell has one too.", "What a shell has below the lowest energy that is counted, as in the 2s bands of N, O and F, is left out, so its count can be short.", "Energies are from the valence-band top, and states are counted down to −12 eV. A shell may have gaps between its marks, so its centre is a mean and needn't be a level. Weight in a distant band can pull a mark far out, and the centre too.", "The U lowers the filled states of the shell that it acts on and raises the empty ones, so these figures depend on its size.", "The shares of the highest filled and the lowest empty state are means over any states that are degenerate with them. Those within 0.3 eV can differ, since a flatter band nearby can outweigh that state.", "The rest of the states lies in shells that aren't named, such as most elements' outer s, or in no orbital, as between the atoms. Most metals' empty p shells aren't projected on, so their neighbours' counts and shares take in part of that weight.", "The remaining notes are on the crystal's structure and ground state.", "In our tests on oxides, the gap in r²SCAN with a U missed measured ones by 0.5 eV on average, and was about as often too wide as too narrow.", "r²SCAN+U can choose the wrong magnetic order, or give one to a crystal that really has none."], "caution": "The crystal's structure or ground state is in some doubt; see the notes after the results.", "structure": {"cell": {"a": 4.502, "c": 14.082}, "sites": [["Co", "3a", 0, 0, 0], ["Si", "3b", 0, 0, 0.5], ["B", "6c", 0, 0, 0.2392], ["O", "18f", 0.0378, 0.3226, 0.241]], "relaxed_in": "r²SCAN+U (U = 2.3 eV on Co)", "starting_structure": "a guess, made by putting other elements into a structure that a learned potential had relaxed, and scaling its cell"}, "values": {"filled_shells": {"Co 3d": {"electrons_per_atom": 7.2, "centre_eV": -2.11, "lower_mark_eV": -4.9, "upper_mark_eV": -0.1}, "Si 3p": {"electrons_per_atom": 1.0, "centre_eV": -6.46, "lower_mark_eV": -7.9, "upper_mark_eV": -3.2}, "B 2p": {"electrons_per_atom": 1.0, "centre_eV": -5.51, "lower_mark_eV": -7.7, "upper_mark_eV": -2.3}, "O 2p": {"electrons_per_atom": 5.0, "centre_eV": -3.75, "lower_mark_eV": -7.5, "upper_mark_eV": -0.9}}, "shares_within_0.3_eV_of_the_valence_band_top_percent": {"Co 3d": 72, "O 2p": 26, "the rest": 1}, "shares_within_0.3_eV_of_the_conduction_band_bottom_percent": {"Co 3d": 95, "O 2p": 3, "B 2p": 1, "the rest": 1}, "shares_of_the_highest_filled_state_percent": {"Co 3d": 69, "O 2p": 30, "the rest": 1}, "shares_of_the_lowest_empty_state_percent": {"Co 3d": 94, "O 2p": 3, "B 2p": 1, "the rest": 2}, "other_spins_edge_below_the_valence_band_top_eV": 0.18, "other_spins_edge_above_the_conduction_band_bottom_eV": 2.26, "top_and_bottom_have_opposite_spins": false}, "ground_state": {"method": "r²SCAN+U", "program": "our DFT code", "energy_above_hull_meV_per_atom": 75, "magnetic_order": "ferromagnetic", "kind_of_order_is_decided_in_this_method": false}, "notes_on_the_results": {"notes": ["The remaining notes are on the crystal's structure and ground state.", "The magnetic order is undecided, since the lowest states are too close to rank with confidence.", "The gap depends on the order: in r²SCAN+U and on the same k-points, another state, with opposed spins and no net moment, has a gap that is 0.06 eV wider.", "The electrons with a U may settle in several states, and this is the lowest that a search found in this cell."]}, "run_times": {"this_property": ["Our DFT code, r²SCAN+U single point with density of states (10 atoms, 7×7×7 k-mesh, 15×15×15 k-mesh for the density of states, spin-polarised): 25 s on 16 vCPUs (AMD EPYC)."]}}